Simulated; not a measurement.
{"formula": "Cs2ZnBiH", "space_group": "P2_1/m", "property": "relaxed structure and formation energy", "method": {"name": "r²SCAN+rVV10", "program": "our DFT code"}, "notes": ["A learned potential took the relaxation's first steps, and DFT finished it. No distortion of lower symmetry was looked for, except any that an order of spins or orbitals brings, so the crystal may be unstable against one.", "The values with spin–orbit coupling rest on a further run, with no atom moved. All the others leave it out. In our tests on six compounds, our DFT code and VASP differed by 0.01 eV per atom on average in the coupling's effect on the formation energy.", "The hull is built from a list of measured and predicted phases of these elements, in the same method. Most of those were relaxed by a learned potential and then loosely by DFT, which in a few left the potential's cell as it was.", "Without spin–orbit coupling, which lowers free atoms of Tl, Pb, Bi and Po, the cohesive energy is too high.", "The formation energy leaves out zero-point energy, which matters with so much hydrogen.", "A label such as Cs1 counts that element's sites, in the structure's order.", "The formation energy is relative to bcc Cs, hcp Zn, rhombohedral Bi and H₂ molecules.", "Our list of phases has no other structure of this formula, so none was compared.", "With spin–orbit coupling a gap in r²SCAN+rVV10 is usually too narrow, so it needn't be nearer the real one than the gap without."], "caution": "Some of these results are doubtful; see the notes after them.", "values": {"formation_energy_eV_per_atom": -0.396, "energy_above_hull_meV_per_atom": 29, "cohesive_energy_eV_per_atom": 2.02, "band_gap_eV": 1.38, "gap_is_direct": false, "least_direct_gap_eV": 1.42, "density_g_per_cm3": 4.98, "volume_Å3_per_atom": 36.12, "magnetic_order": "none", "formation_energy_with_spin_orbit_eV_per_atom": -0.386, "band_gap_with_spin_orbit_eV": 1.24, "least_direct_gap_with_spin_orbit_eV": 1.27, "dimensions_of_bonding": 3, "is_polar": false, "nearest_neighbours_Å": {"Zn–H": 1.68, "Zn–Bi": 2.69, "Cs–H": 3.21}, "neighbours": {"Cs1": "2 H at 3.35 Å (87° apart), 3 Zn (2 at 3.81 and 1 at 3.95 Å) and 4 Bi (2 at 3.96, 1 at 4.05 and 1 at 4.06 Å)", "Cs2": "3 H (1 at 3.21 and 2 at 3.25 Å), 3 Zn (2 at 3.75 and 1 at 3.86 Å) and 3 Bi (2 at 3.91 and 1 at 3.98 Å)", "Zn": "1 H at 1.68 Å, 2 Bi at 2.69 Å (Bi–Zn–Bi 117°) and 6 Cs at 3.75 to 3.95 Å", "Bi": "2 Zn at 2.69 Å (117° apart) and 7 Cs at 3.91 to 4.06 Å", "H": "1 Zn at 1.68 Å and 5 Cs (1 at 3.21, 2 at 3.25 and 2 at 3.35 Å) [HZnCs₅ octahedron, angles 83 to 93°]"}, "lowest_mixture_of_other_formulas": [{"formula": "Cs4ZnBi2", "space_group": "C222_1", "share_of_atoms": 0.35, "formation_energy_eV_per_atom": -0.524, "structure_is_by_analogy": true}, {"formula": "Cs2ZnH4", "space_group": "Pnma", "share_of_atoms": 0.35, "formation_energy_eV_per_atom": -0.363, "structure_is_from": "the Materials Project"}, {"formula": "CsZnBi", "space_group": "P-6m2", "share_of_atoms": 0.3, "formation_energy_eV_per_atom": -0.382, "structure_is_from": "OQMD"}], "energy_above_that_mixture_meV_per_atom": 29}, "structure": {"cell": {"a": 7.758, "b": 4.596, "c": 10.718, "beta": 109.03}, "sites": [["Cs", "2e", 0.1978, 0.25, 0.3994], ["Cs", "2e", 0.208, 0.25, 0.9604], ["Zn", "2e", 0.5451, 0.25, 0.7629], ["Bi", "2e", 0.646, 0.25, 0.283], ["H", "2e", 0.7739, 0.25, 0.8207]], "relaxed_in": "r²SCAN+rVV10", "before_relaxation": {"source": "a calculated one from the Alexandria database", "space_group": "P2_1/m", "cell": {"a": 7.9, "b": 4.68, "c": 11.146, "beta": 109.96}, "sites": [["Cs", "2e", 0.2034, 0.25, 0.4028], ["Cs", "2e", 0.2177, 0.25, 0.9579], ["Zn", "2e", 0.5489, 0.25, 0.7641], ["Bi", "2e", 0.6459, 0.25, 0.285], ["H", "2e", 0.7782, 0.25, 0.8261]]}}, "notes_on_the_results": {"notes": ["No moments survive from a start with parallel spins.", "The band gap is indirect, from Γ to a point near k = (0.32, 0, −0.2). At their nearest, the two edges' k-points lie 0.26 Å⁻¹ apart. The least direct gap lies at a point near k = (0.3, 0, −0.17). Here k is in the reciprocal axes of the conventional cell.", "Spin–orbit coupling narrows the gap in r²SCAN+rVV10 little, if at all. In our tests on such compounds of Pb, Bi or Po, that gap was typically 20 to 30% narrower than HSE06's, which may itself be too wide."], "on_the_method": {"known_error": "On compounds with a large volume per atom in our tests, it missed measured formation enthalpies by 0.06 eV per atom and volumes by 1.7% on average. Its competing phases and elements may have used any of our builds. Put on one zero, their energies agreed within 0.13 meV per atom in nine of ten, but about one magnetic run in fifty ended in another state."}}, "run_times": {"relaxation_and_ground_state": ["The learned potential PET-MAD, first guess at the structure, which DFT may not use (10 atoms): 13 s on 4 vCPUs (AMD EPYC).", "Our DFT code, r²SCAN+rVV10 single point, 2 runs (10 atoms): 7 s (18 k-points) and 18 s (30 k-points, spin-polarised) on 4 vCPUs (Intel Xeon).", "Our DFT code, r²SCAN+rVV10 relaxation, 2 runs (10 atoms): 14 s (96 k-points, 3 steps) and 16 s (30 k-points, 8 steps) on 16 vCPUs (Intel Xeon).", "Our DFT code, r²SCAN+rVV10 single point with band energies (10 atoms, 32 k-points, bands at 70 k-points): 10 s on 16 vCPUs (Intel Xeon).", "Our DFT code, r²SCAN+rVV10 single point with band energies, 3 runs (10 atoms, 32 k-points): from 12 s (bands at 20 k-points) to 20 s (bands at 21 k-points) on 4 vCPUs, summing to 47 s.", "Our DFT code, r²SCAN+rVV10+SOC single point with band energies, 2 runs (10 atoms, 18 k-points): 7 s (with a search for the band edges over many further k-points) and 17 s (bands at 13 k-points) on 16 vCPUs.", "Together these used 23 vCPU-minutes."]}}